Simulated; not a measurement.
{"formula": "TaNb2Mn9", "space_group": "R-3m", "property": "a calculation that gave no result", "of": {"calculation": "magnetocrystalline anisotropy", "settings": {"functional": "r2SCAN", "self-consistent": false}}, "method": {"name": "magnetocrystalline anisotropy, for the crystal as relaxed in r²SCAN", "program": "dft"}, "notes": ["The remaining notes are on the crystal's structure and ground state.", "A non-collinear magnetic order, of which none was calculated, may be lower.", "r²SCAN can give a metal moments that are too large, or that the real one lacks, and can choose the wrong order.", "r²SCAN's large moments on Mn made several metals' volumes over 5% too large in our tests."], "caution": "The crystal's structure or ground state is in some doubt; see the notes after the results.", "structure": {"cell": {"a": 4.97, "c": 24.004}, "sites": [["Ta", "3a", 0, 0, 0], ["Nb", "6c", 0, 0, 0.1405], ["Mn", "3b", 0, 0, 0.5], ["Mn", "6c", 0, 0, 0.3365], ["Mn", "18h", 0.1618, 0.8382, 0.2483]], "relaxed_in": "r²SCAN", "starting_structure": "a calculated one from the Alexandria database"}, "ground_state": {"method": "r²SCAN", "program": "dft", "energy_above_hull_meV_per_atom": 128, "magnetic_order": "antiferromagnetic"}, "notes_on_the_results": {"notes": ["The anisotropy is not settled, since the spins' response to spin–orbit coupling comes out unstable. An unstable response may be the method's fault, or the calculated collinear order may be no minimum.", "The remaining notes are on the crystal's structure and ground state.", "In its magnetic order, a distortion strains the crystal by up to 1.4% and shifts atoms by up to 0.09 Å, which is averaged out in the structure that is given."]}, "run_times": {"this_calculation": ["r²SCAN single point with force-theorem magnetic anisotropy, stopped by an error, 3 runs (24 atoms, 128 k-points, spin-polarised): 4.2 to 6.0 min each on 16 vCPUs, summing to 16 min."]}}